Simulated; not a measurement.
{"formula": "HfPd3", "space_group": "P6_3/mmc", "property": "relaxed structure and ground state", "method": {"name": "r²SCAN", "program": "ABINIT 10.8.3", "in_general": "The crystal is relaxed with density functional theory in ABINIT, a plane-wave PAW code, using r²SCAN, a meta-GGA functional, with spin. DFT starts from a learned potential's guess (PET-MAD or PET-OMat) where that lies near the starting structure, and from the starting structure too where the guess goes far. A few collinear magnetic orders are tried wherever a moment survives, and the relaxation keeps the starting symmetry unless such an order lowers it. All this is at 0 K, for perfectly ordered crystals, without zero-point energy, spin–orbit coupling, a Hubbard U or long-range dispersion forces. ABINIT's PAW files are the JTH set, which was made with PBE."}, "structure": {"cell": {"a": 5.625, "c": 9.232}, "sites": [["Hf", "2a", 0, 0, 0], ["Hf", "2c", "1/3", "2/3", 0.25], ["Pd", "6g", 0.5, 0, 0], ["Pd", "6h", 0.8312, 0.6624, 0.25]], "relaxed_in": "r²SCAN", "starting_structure": "a measured one from the Crystallography Open Database", "before_relaxation": {"space_group": "P6_3/mmc", "cell": {"a": 5.595, "c": 9.192}, "sites": [["Hf", "2a", 0, 0, 0], ["Hf", "2c", "1/3", "2/3", 0.25], ["Pd", "6g", 0.5, 0, 0], ["Pd", "6h", 0.833, 0.666, 0.25]]}}, "values": {"volume_Å3_per_atom": 15.81, "density_g_per_cm3": 13.07, "formation_energy_eV_per_atom": -0.884, "band_gap_eV": 0.0, "magnetic_order": "none"}, "measured": ["Measured at an unlisted temperature: a = 5.595 Å and c = 9.192 Å (Transactions of the Metallurgical Society of AIME 215, 976, 1959; COD 1523506). The relaxed volume is 1.5% larger. In the measured cell, the relaxed fractional coordinates put every atom within 0.02 Å of its measured place."], "notes_on_the_results": {"notes": ["Relaxed HfPd₃: space group P6_3/mmc, 16 atoms in the primitive cell, 15.81 Å³ per atom, 13.07 g/cm³", "Neighbours: Hf1 has 12 Pd (6 at 2.81 and 6 at 2.83 Å) [cuboctahedron]. Hf2 has 12 Pd (6 at 2.81 and 6 at 2.82 Å) [anticuboctahedron]. Pd1 has 8 Pd (4 at 2.81 and 4 at 2.82 Å) and 4 Hf (2 at 2.81 and 2 at 2.82 Å) [cuboctahedron]. Pd2 has 8 Pd (2 at 2.78, 4 at 2.82 and 2 at 2.85 Å) and 4 Hf (2 at 2.81 and 2 at 2.83 Å) [anticuboctahedron]. The shortest Hf–Hf distance is 3.98 Å.", "Formation energy: −0.884 eV per atom, from hcp Hf (space group P6_3/mmc) and fcc Pd (space group Fm-3m, ferromagnetic in r²SCAN, unlike the real metal; the moments lower it by about 10 meV per atom).", "Magnetism: no moments. No lower state came from starting with parallel spins.", "Band gap (r²SCAN): none, so it is a metal. Its electrons could fill whole bands, but these overlap the next by at least 1.10 eV. The density of states at the Fermi level, averaged over about 0.1 eV, is 0.15 per eV per atom."]}, "run_times": {"this_calculation": ["ABINIT, r²SCAN single point, 4 runs (16 atoms): from 6.4 min (144 k-points, light settings) to 20 min (144 k-points, spin-polarised, light settings) on 16 vCPUs (AMD EPYC), summing to 46 min.", "The learned potential PET-OMat, finite-difference Hessian to precondition DFT's relaxation (16 atoms): 8 s on 4 vCPUs (AMD EPYC).", "ABINIT, r²SCAN relaxation (16 atoms, 108 k-points, 2 steps): 13 min on 16 vCPUs (AMD EPYC).", "ABINIT, r²SCAN single point with band energies (16 atoms, 245 k-points, bands at 64 k-points): 16 min on 16 vCPUs (AMD EPYC).", "Together these used 20 vCPU-hours."]}}